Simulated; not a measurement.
{"formula": "YSb", "space_group": "Fm-3m", "property": "the elastic constants, and the bulk, shear and Young's moduli", "method": {"name": "small strains, starting from the crystal as relaxed in r²SCAN", "program": "our DFT code", "run_in": "r²SCAN", "as_run": ["Our DFT code strained the relaxed crystal, in r²SCAN."], "in_general": "The cell is strained slightly along each independent direction, its atoms are relaxed, and the elastic constants are read from the stresses, in the ground state's own method and magnetic order. The moduli are Hill's means for a dense polycrystal at 0 K. They say how a perfect crystal gives at first, and nothing of when it yields or breaks. Our DFT code, VASP or ABINIT gives the forces and stresses, and our own scripts fit the constants to them. Outside our DFT code they also relax the atoms, and they correct VASP's stress for its cutoff."}, "notes": ["Our DFT code strained the relaxed crystal, in r²SCAN."], "values": {"bulk_modulus_in_GPa": 64, "shear_modulus_in_GPa": 40, "Young's_modulus_in_GPa": 100}, "structure": {"cell": {"a": 6.209}, "sites": [["Y", "4a", 0, 0, 0], ["Sb", "4b", 0.5, 0.5, 0.5]], "relaxed_in": "r²SCAN", "starting_structure": "a measured one from the Crystallography Open Database"}, "notes_on_the_results": {"notes": ["Elastic constants in GPa (atoms relaxed under strains of about 2%): C₁₁ = 153, C₁₂ = 19.6, C₄₄ = 28.6.", "A polycrystal, by Hill's mean: bulk modulus 64.0 GPa, shear modulus 40.4 GPa, Young's modulus 100 GPa, Poisson's ratio 0.24."]}, "run_times": {"this_calculation": ["Our DFT code, r²SCAN relaxation in a fixed cell for the elastic constants, 2 runs (2 atoms, 19×19×19 k-mesh, 1 step): 7 s each on 16 vCPUs (AMD EPYC)."]}}